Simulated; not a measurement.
{"formula": "Zr5Ru4Ir", "space_group": "P4/mmm", "property": "Bader charges", "method": {"name": "r²SCAN, with Bader's analysis of the density", "program": "our DFT code", "known_error": "In our tests on over 100 crystals, our DFT code's and VASP's mean charges of an element differed by 0.01 e in the median, and by about 0.3 e at most, in perchlorates, where our DFT code's match a calculation with all the electrons."}, "notes": ["Sites are numbered by element in the order of the structure's list, and are given only where an element's atoms differ by 0.05 e or more.", "A Bader charge is not an oxidation state: in a salt it's usually smaller, and in an alloy it also counts how the atoms share the space.", "Our own script averages the atoms' charges, and gives any maximum of the density on a bond between two like atoms of a non-metal or metalloid to those atoms.", "Electrons between the atoms, as in an electride, count as an atom's unless the density has a maximum there.", "The values leave out spin–orbit coupling."], "structure": {"cell": {"a": 3.277, "c": 16.215}, "sites": [["Zr", "1a", 0, 0, 0], ["Zr", "2g", 0, 0, 0.1998], ["Zr", "2g", 0, 0, 0.3995], ["Ru", "2h", 0.5, 0.5, 0.1003], ["Ru", "2h", 0.5, 0.5, 0.3007], ["Ir", "1d", 0.5, 0.5, 0.5]], "relaxed_in": "r²SCAN", "starting_structure": "a calculated one from the Alexandria database"}, "values": {"mean_charges_e": {"Zr": 1.58, "Ru": -1.53, "Ir": -1.79}, "charges_of_unlike_sites_e": {"Zr1": 1.55, "Zr2": 1.55, "Zr3": 1.63}, "mean_basin_volumes_Å3": {"Zr": 13.0, "Ru": 21.6, "Ir": 22.9}}, "ground_state": {"method": "r²SCAN", "program": "our DFT code", "energy_above_hull_meV_per_atom": 22, "magnetic_order": "none"}, "run_times": {"this_property": ["Our DFT code, r²SCAN single point with Bader charges (10 atoms, 484 k-points): 27 s on 4 vCPUs (AMD EPYC)."]}}